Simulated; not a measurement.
{"formula": "ZnAl2S4", "space_group": "Fd-3m", "property": "point defect", "of": {"defect": "Fe on Zn's site"}, "method": {"name": "r²SCAN supercell at one k-point, searched from several starting structures in PBEsol, corrected for its size, and set against HSE06's band edges", "program": "VASP 6.6.1, with our DFT code for the band edges and the permittivity, and pydefect 0.10.1 for the correction", "known_error": "Twenty-nine levels of Ti to Cu, nearly all in tetrahedral semiconductors, were 0.2 eV from measured ones on average, but both in gaps of over 3.5 eV were 0.8 too high; formation energies were 0.5 eV off for Schottky and Frenkel pairs, nearly all in halides, and a like calculation of neutral oxygen vacancies was 0.8 eV off."}, "notes": ["Where Fe has a partly filled d or f shell, its levels are less sure, since r²SCAN misplaces such a shell.", "An electron that might trap itself beside it wasn't sought. Only the nearest neighbours are listed, so longer bonds may be left out. HSE06 often makes so wide a gap too narrow, by a few tenths of an eV or, in the widest, by over 2 eV, so levels may lie further from one edge or both than is given, and one just inside the true gap may be missed. The edges' error also passes into the formation energies of charged states, and of those with a shallow or localised carrier.", "The remaining notes are on the crystal's structure and ground state.", "The gap in r²SCAN is typically 20 to 30% too narrow, by our tests."], "caution": "Some of these results are doubtful; see the notes after them.", "values": {"host_band_gap_eV": 3.43, "stable_charges": [1, 0, -1], "transition_levels": [{"charges": "+1/0", "above_valence_band_eV": 1.32, "below_conduction_band_eV": 2.11}, {"charges": "0/-1", "above_valence_band_eV": 2.77, "below_conduction_band_eV": 0.66}], "formation_energy_with_fermi_level_at_valence_band_top_eV": {"+3": -0.36, "+1": -1.33, "0": 0.0, "-1": 2.77}, "formation_energy_with_fermi_level_in_mid_gap_eV": 0.0, "growth_for_these_energies": {"favours_the_defect": "most", "chemical_potentials_from_elements_at_0_K_eV": {"Fe": 0.0, "Zn": -1.11}, "in_equilibrium_with": ["solid Al₂S₃ from the Materials Project", "solid FeS from the Materials Project"]}, "unpaired_electrons": {"+1": 5, "0": 4, "-1": 3}, "capture_of_a_carrier": {"charge_before": 1, "captures": "electron", "zero_phonon_line_eV": 2.11, "relaxation_energy_eV": 0.27, "mean_phonon_energy_meV": 48, "huang_rhys_factor": 5.7, "classical_barrier_to_nonradiative_capture_eV": 3.05, "emission_peak_if_radiative_eV": 1.83, "emission_width_at_300_K_eV": 0.32}}, "structure": {"origin_choice": 2, "cell": {"a": 10.017}, "sites": [["Zn", "8a", 0.125, 0.125, 0.125], ["Al", "16d", 0.5, 0.5, 0.5], ["S", "32e", 0.2593, 0.2593, 0.2593]], "relaxed_in": "r²SCAN", "starting_structure": "a measured one from the Crystallography Open Database"}, "ground_state": {"method": "r²SCAN", "program": "our DFT code", "energy_above_hull_meV_per_atom": 0, "magnetic_order": "none"}, "notes_on_the_results": {"notes": ["Charges from +4 to −2 were calculated, in a supercell of 56 atoms whose images lie 10.0 Å apart. There, at one mean-value k-point, away from Γ, VASP relaxed 32 defect structures with PBEsol, and then, with r²SCAN, the best at each charge that the defect held. A relaxation stops, often at its first step in the second functional, once it is predicted to gain under 4 meV more in the first or 8 meV in the second, and that gain is counted. One that runs out of steps may have up to 50 meV left. The size correction (after Kumagai and Oba) uses a static permittivity of 10.6.", "Aligned by the mean electrostatic potential, HSE06's valence-band top lies 0.43 eV below r²SCAN's, and its conduction-band bottom 0.08 eV above r²SCAN's, whose gap is 2.92 eV with the supercell's settings. Unless it is said below, a deep level stays put while those edges move, so its depth changes by that edge's shift.", "At a charge of 0, with four unpaired electrons and 94% of the atoms' spin on one Fe, it has 4 S at 2.34 Å, where Zn had 4 S at 2.33 Å. At a charge of −1, with three unpaired electrons and 98% of the atoms' spin on one Fe, it has 4 S at 2.33 Å, where Zn had 4 S at 2.33 Å. At a charge of +1, with five unpaired electrons and 84% of the atoms' spin on one Fe, it has 4 S at 2.29 Å, where Zn had 4 S at 2.33 Å.", "At a charge of +1 the defect can capture an electron from the conduction-band bottom, which frees 2.11 eV. The atoms then move, by 0.8 amu^½ Å in mass-weighted distance, and give 0.27 eV to phonons, so the emission peaks at 1.83 eV. Of that relaxation, 0.12 eV is the correction for the cell's size, mostly for the ions' polarisation beyond it. The motion and its forces are only those within the cell. By the forces that set off that motion, the phonons' mean energy is 48 meV, and so the Huang–Rhys factor is 5.7. That makes the band 0.27 eV wide at half its height in the cold, and 0.32 eV at 300 K. The two states' parabolas cross 3.0 eV up, which is the classical barrier to capture without light. Any error in HSE06's gap passes into these energies. Stiff modes rule the phonons' mean energy, so the Huang–Rhys factor is a lower bound. This isn't the light of a transition within Fe's own d or f shells, which wasn't calculated. In our tests in GaN, this method's emission peaks were 0.15 to 0.9 eV too low.", "These numbers aren't settled, and are only for information. With the Fermi level at the valence-band top, the formation energy came out at −0.35 eV at a charge of +4.", "With the Fermi level less than 1.33 eV above the valence-band top, or less than 0.67 eV below the conduction-band bottom, its energy is below zero, so it would form until it had pushed the Fermi level back."]}, "run_times": {"this_property": ["Our DFT code, r²SCAN single point (14 atoms, 4×4×4 k-mesh): 5 s on 4 vCPUs (Intel Xeon).", "Our DFT code, HSE06 single point with band energies (14 atoms, 4×4×4 k-mesh, bands at 1 k-point): 45 s on 16 vCPUs (Intel Xeon).", "Our DFT code, r²SCAN single point with band energies (14 atoms, 4×4×4 k-mesh, bands at 4 k-points): 5 s on 4 vCPUs (Intel Xeon).", "Our DFT code, r²SCAN DFPT Γ-point phonons, permittivity and Born charges with their ground state (14 atoms, 4×4×4 k-mesh, further k-points of its own for the field's response): 23 s on 16 vCPUs (Intel Xeon).", "pydefect, finite-size charge corrections, 37 runs: 2 to 3 s each on 4 vCPUs, summing to 88 s.", "Its runs, timed or not, include those on the perfect crystal, and any on an element, but not those behind its hull of competing phases."]}}